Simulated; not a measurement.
{"formula": "SrSn2As2", "space_group": "R-3m", "property": "Mössbauer parameters", "of": {"nucleus": "119Sn"}, "method": {"name": "r²SCAN+rVV10", "program": "dft", "known_error": "In our tests its isomer shifts missed 27 measured ones by 0.12 mm/s on average, and its splittings were typically a quarter off, and too large for tin(II)."}, "notes": ["The parameters are for atoms at rest. The splitting has the sign of eQVzz, for the excited nucleus's tabulated quadrupole moment Q of −132 mb (Stone, IAEA, INDC(NDS)-0833, 2021).", "The isomer shift is against CaSnO₃ or SnO₂, from the density at the nucleus by a straight line that is fitted to measured shifts. How well it ranks similar crystals hasn't been tested.", "Spin–orbit coupling is left out, which can move the gradients at and beside Sn. In our tests it moved some heavy elements' by next to nothing, and Bi's in Bi₂Se₃ by over half."], "caution": "The crystal's structure or ground state is in some doubt; see the notes after the results.", "values": {"sites": {"Sn": {"isomer_shift_mm_per_s": 2.78, "quadrupole_splitting_mm_per_s": 0.59, "Vzz_1e21_V_per_m2": -7.17, "asymmetry": 0, "Vzz_axis": "along c"}}}, "structure": {"cell": {"a": 4.225, "c": 26.698}, "sites": [["Sr", "3a", 0, 0, 0], ["Sn", "6c", 0, 0, 0.2088], ["As", "6c", 0, 0, 0.4071]], "relaxed_in": "r²SCAN+rVV10", "starting_structure": "a measured one from the Crystallography Open Database"}, "ground_state": {"method": "r²SCAN+rVV10", "program": "dft", "energy_above_hull_meV_per_atom": 0, "magnetic_order": "none"}, "notes_on_the_results": {"notes": ["By Löwdin's projections, Sn's valence shell holds 1.61 s and 2.13 p electrons, of which the p orbital along the axis of Vzz holds 0.79 electrons, and the two across it 0.67 each on average. These counts move charge from anions to cations, so they compare only between sites with like neighbours, and to about 0.03 electron. So small an imbalance says little about the gradient. In a few test crystals an s electron was worth about +3.6 mm/s of shift, and a p electron −0.4.", "The remaining notes are on the crystal's structure and ground state.", "The ground state's bands, in r²SCAN+rVV10, touch or overlap only slightly, and that functional can close a real gap."]}, "run_times": {"this_property": ["r²SCAN+rVV10 single point with electric field gradients (5 atoms, 3,267 k-points): 10 s on 16 vCPUs (AMD EPYC).", "r²SCAN+rVV10 single point with electric field gradients (5 atoms, 1,350 k-points): 10 s on 4 vCPUs (AMD EPYC).", "r²SCAN+rVV10 single point (5 atoms, 722 k-points): 8 s on 4 vCPUs (AMD EPYC).", "Together these used 3.9 vCPU-minutes."]}}